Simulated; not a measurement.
{"formula": "Er4Si2O7S3", "space_group": "I4_1/amd", "property": "Bader charges", "method": {"name": "r²SCAN, with Bader's analysis of the density", "program": "our DFT code", "known_error": "In our tests on ten compounds of lanthanides with 4f in the core, our DFT code's charge on the lanthanide was 0.03 to 0.08 e higher than VASP's, and no other element's differed by more."}, "notes": ["Sites are numbered by element in the order of the structure's list, and are given only where an element's atoms differ by 0.05 e or more.", "A Bader charge is not an oxidation state: in a salt it's usually smaller, and in an alloy it also counts how the atoms share the space.", "Our own script averages the atoms' charges, and gives any maximum of the density on a bond between two like atoms of a non-metal or metalloid to those atoms.", "The remaining notes are on the crystal's structure and ground state.", "Er is calculated as trivalent, with its 4f electrons held in the core, so their moment and levels are left out. Its PAW file is pslibrary's, regenerated with an added f projector that was set by agreement with VASP.", "The gap in r²SCAN is usually too narrow, but the 4f levels that are left out, above all Pr's and Tb's, can really lie inside a wide gap, and make the real one narrower still."], "structure": {"origin_choice": 2, "cell": {"a": 11.568, "c": 13.473}, "sites": [["Er", "16g", 0.1723, 0.4223, 0.875], ["Er", "16h", 0, 0.0136, 0.3404], ["Si", "16h", 0, 0.1245, 0.0957], ["O", "8e", 0, 0.25, 0.1491], ["O", "16h", 0, 0.016, 0.1736], ["O", "32i", 0.1239, 0.1087, 0.041], ["S", "4a", 0, 0.75, 0.125], ["S", "4b", 0, 0.25, 0.375], ["S", "16f", 0.3542, 0, 0]], "relaxed_in": "r²SCAN", "starting_structure": "a measured one from the Crystallography Open Database"}, "values": {"mean_charges_e": {"Er": 2.16, "Si": 3.32, "O": -1.61, "S": -1.33}, "charges_of_unlike_sites_e": {"O1": -1.71, "O2": -1.58, "O3": -1.6}, "mean_basin_volumes_Å3": {"Er": 13.3, "Si": 2.7, "O": 12.8, "S": 25.7}}, "ground_state": {"method": "r²SCAN", "program": "our DFT code", "energy_above_hull_meV_per_atom": 4, "magnetic_order_without_4f_moments": "none"}, "run_times": {"this_property": ["Our DFT code, r²SCAN single point with Bader charges (64 atoms, 75 k-points): 70 s on 16 vCPUs (AMD EPYC)."]}}